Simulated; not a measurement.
{"formula": "AuV2O6", "space_group": "P-1", "property": "orbital make-up of the electronic states", "method": {"name": "r²SCAN+U (U = 1 eV on V), with Löwdin's projections of the states", "program": "our DFT code", "known_error": "In our tests on eleven compounds of Cr to Ni, VASP's U, which acts on other orbitals than our DFT code's, gave the d states 1 to 9 points more of the valence edge, in one made the lowest empty state another band's, and moved the d states' centre up by up to 0.4 eV and the anion's p down by up to 0.6 in the five where those were compared, while another choice of orbitals often changes a share by 10 to 60% of itself."}, "notes": ["Our DFT code projects the states on free atoms' orbitals, made orthogonal by Löwdin's method, and our own script averages over energy, so counts and shares are approximate.", "A shell's centre is the mean energy of the middle 80% of its filled states, over all its element's atoms, and its marks are the means around their 10% and 90% points. Its count includes its share of the bonds, so a formally empty shell has one too.", "What a shell has below the lowest energy that is counted, as in the 2s bands of N, O and F, is left out, so its count can be short.", "Energies are from the valence-band top, and states are counted down to −12 eV. A shell may have gaps between its marks, so its centre is a mean and needn't be a level. Weight in a distant band can pull a mark far out, and the centre too.", "The U lowers the filled states of the shell that it acts on and raises the empty ones, so these figures depend on its size.", "The shares of the highest filled and the lowest empty state are means over any states that are degenerate with them. Those within 0.3 eV can differ, since a flatter band nearby can outweigh that state.", "The rest of the states lies in shells that aren't named, such as most elements' outer s, or in no orbital, as between the atoms. Most metals' empty p shells aren't projected on, so their neighbours' counts and shares take in part of that weight.", "These states are calculated without spin–orbit coupling, which would split Au 5d.", "The remaining notes are on the crystal's structure and ground state.", "r²SCAN+U can choose the wrong magnetic order, or give one to a crystal that really has none."], "caution": "The crystal's structure or ground state is in some doubt; see the notes after the results.", "structure": {"cell": {"a": 3.641, "b": 5.15, "c": 6.761, "alpha": 79.6, "beta": 87.22, "gamma": 79.11}, "sites": [["Au", "1a", 0, 0, 0], ["V", "2i", 0.2207, 0.5481, 0.6759], ["O", "2i", 0.1342, 0.8537, 0.7367], ["O", "2i", 0.2632, 0.3219, 0.8875], ["O", "2i", 0.2635, 0.4851, 0.3954]], "relaxed_in": "r²SCAN+U (U = 1 eV on V)", "starting_structure": "a guess, made by putting other elements into another crystal's structure, and relaxing or resizing it with learned potentials"}, "values": {"filled_shells": {"Au 5d": {"electrons_per_atom": 9.0, "centre_eV": -3.69, "lower_mark_eV": -6.6, "upper_mark_eV": -1.6}, "V 3d": {"electrons_per_atom": 2.9, "centre_eV": -4.71, "lower_mark_eV": -6.7, "upper_mark_eV": -1.9}, "O 2p": {"electrons_per_atom": 4.8, "centre_eV": -4.15, "lower_mark_eV": -6.5, "upper_mark_eV": -2.0}}, "shares_within_0.3_eV_of_the_valence_band_top_percent": {"Au 5d": 34, "O 2p": 32, "V 3d": 27, "the rest": 7}, "shares_within_0.3_eV_of_the_conduction_band_bottom_percent": {"Au 5d": 34, "V 3d": 33, "O 2p": 25, "the rest": 7}, "shares_of_the_highest_filled_state_percent": {"O 2p": 34, "Au 5d": 33, "V 3d": 26, "the rest": 7}, "shares_of_the_lowest_empty_state_percent": {"V 3d": 36, "Au 5d": 35, "O 2p": 21, "the rest": 8}}, "ground_state": {"method": "r²SCAN+U", "program": "our DFT code", "energy_above_hull_meV_per_atom": 51, "magnetic_order": "antiferromagnetic"}, "notes_on_the_results": {"notes": ["The remaining notes are on the crystal's structure and ground state.", "The crystal has moments on Au, which has no U, and in our tests on such compounds the gap in r²SCAN+U was typically a third of HSE06's."]}, "run_times": {"this_property": ["Our DFT code, r²SCAN+U single point with density of states (18 atoms, 128 k-points, 896-point k-mesh for the density of states, spin-polarised): 95 s on 16 vCPUs (AMD EPYC)."]}}